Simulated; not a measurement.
{"formula": "FeRh4Zn2Sn", "space_group": "P4/mmm", "property": "electric field gradients and quadrupole couplings", "method": {"name": "r²SCAN", "program": "dft", "known_error": "In our tests on 74 crystals, none a known magnet or with a U, 83 quadrupole couplings lay typically 10% from the measured ones, but small ones can be far off, and in four salts with nearly degenerate d orbitals Fe's Mössbauer splittings were mostly 1.6 to 3 times too large."}, "notes": ["The gradients are for atoms at rest. Vzz is the tensor's principal value of largest size. A coupling is the size of eQVzz/h, for the isotope's tabulated quadrupole moment Q (Stone, IAEA, INDC(NDS)-0833, 2021). A site's number counts its element's sites in the structure's order.", "Spin–orbit coupling is left out, which can move the gradients at and beside Sn. In our tests it moved some heavy elements' by next to nothing, and Bi's in Bi₂Se₃ by over half.", "The gradients are those of the magnetic state, whose order, uneven filling of the orbitals or slight distortion can give a site a gradient or an asymmetry that the structure's symmetry forbids. Where it makes a site's atoms differ, the largest is given. An NQR line leaves out the hyperfine field of that order, which would split it.", "The remaining notes are on the crystal's structure and ground state.", "r²SCAN puts the magnetic metals Cr, Fe and Co too low in energy beside many of their compounds, so one that has been made can seem unstable, most of all where that element is among its competing phases.", "r²SCAN can give a metal moments that are too large, or that the real one lacks, and can choose the wrong order."], "caution": "Some of these results are doubtful; see the notes after them.", "structure": {"cell": {"a": 4.3, "c": 6.093}, "sites": [["Fe", "1a", 0, 0, 0], ["Rh", "4i", 0, 0.5, 0.2427], ["Zn", "1b", 0, 0, 0.5], ["Zn", "1c", 0.5, 0.5, 0], ["Sn", "1d", 0.5, 0.5, 0.5]], "relaxed_in": "r²SCAN", "starting_structure": "a calculated one from the Open Quantum Materials Database"}, "values": {"sites": {"Fe": {"Vzz_1e21_V_per_m2": 0.39, "asymmetry": 0.0}, "Rh": {"Vzz_1e21_V_per_m2": 0.66, "asymmetry": 0.55}, "Zn1": {"Vzz_1e21_V_per_m2": -1.72, "asymmetry": 0.0, "Vzz_axis": "along c", "isotope": "67Zn", "quadrupole_coupling_size_MHz": 5.07, "highest_NQR_line_MHz": 1.52}, "Zn2": {"Vzz_1e21_V_per_m2": 1.8, "asymmetry": 0.0, "Vzz_axis": "along c", "isotope": "67Zn", "quadrupole_coupling_size_MHz": 5.31, "highest_NQR_line_MHz": 1.59}, "Sn": {"Vzz_1e21_V_per_m2": 0.54, "asymmetry": 0.0}}}, "ground_state": {"method": "r²SCAN", "program": "dft", "energy_above_hull_meV_per_atom": 8, "magnetic_order": "ferromagnetic"}, "notes_on_the_results": {"notes": ["At Fe, Rh and Sn, a coarser mesh of k-points may change the gradient by up to a quarter, or by 0.04 × 10²¹ V/m² where it is small."]}, "run_times": {"this_property": ["r²SCAN single point with electric field gradients, 2 runs (8 atoms, spin-polarised): 33 s (1,694 k-points) and 55 s (3,528 k-points) on 16 vCPUs (AMD EPYC)."]}}